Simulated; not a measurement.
{"formula": "ScZr2Co", "space_group": "Pnma", "property": "Bader charges", "method": {"name": "r²SCAN, with Bader's analysis of the density", "program": "our DFT code", "known_error": "In our tests on over 100 crystals, our DFT code's and VASP's mean charges of an element differed by 0.01 e in the median, and by about 0.3 e at most, in perchlorates, where our DFT code's match a calculation with all the electrons."}, "notes": ["A Bader charge is not an oxidation state: in a salt it's usually smaller, and in an alloy it also counts how the atoms share the space.", "Our own script averages the atoms' charges, and gives any maximum of the density on a bond between two like atoms of a non-metal or metalloid to those atoms.", "Electrons between the atoms, as in an electride, count as an atom's unless the density has a maximum there.", "The remaining notes are on the crystal's structure and ground state.", "r²SCAN puts the magnetic metals Cr, Fe and Co too low in energy beside many of their compounds, so one that has been made can seem unstable, most of all where that element is among its competing phases."], "values": {"mean_charges_e": {"Sc": 1.34, "Zr": 0.45, "Co": -2.24}, "mean_basin_volumes_Å3": {"Sc": 13.1, "Zr": 22.0, "Co": 23.8}}, "structure": {"cell": {"a": 6.201, "b": 9.084, "c": 5.738}, "sites": [["Sc", "4c", 0.0322, 0.25, 0.146], ["Zr", "8d", 0.1711, 0.0638, 0.6806], ["Co", "4c", 0.3872, 0.25, 0.9191]], "relaxed_in": "r²SCAN", "starting_structure": "a calculated one from the Alexandria database"}, "ground_state": {"method": "r²SCAN", "program": "our DFT code", "energy_above_hull_meV_per_atom": 64, "magnetic_order": "none"}, "run_times": {"this_property": ["Our DFT code, r²SCAN single point with Bader charges (16 atoms, 294 k-points): 30 s on 16 vCPUs (AMD EPYC)."]}}